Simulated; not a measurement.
{"material": "amorphous Hf₀.₈Sc₀.₂O₁.₃₈N₀.₃₅ on GaN", "family": "amorphous insulators on GaN and silicon carbide", "design": {"channel": "GaN", "host": "Hf", "guest": "Sc", "share": 0.2, "nitrogen": 0.2}, "what": "one periodic stack of partly crystallised Hf₀.₈Sc₀.₂O₁.₃₈N₀.₃₅ and GaN(0001), with two interfaces", "formula": "Ga120Hf32Sc8H18N136O61", "method": "Quenched from the melt with the learned potential PET-MAD, and partly relaxed in r²SCAN with the channel's inner planes held. The barriers use this stack's line-up, HSE06 edges for the channel, and dielectric-dependent PBE0 edges for the vibrating glass. The channel is two mirrored halves, whose backs are capped with hydrogen and face each other across a gap.", "check_against_measurements": {"summary": "Barriers for holes were compared with 18 photoemission values from three groups, mostly of simple oxides on GaN. A change of insulator within one group's values was 0.63 eV off, against 1.03 eV for predicting no change, but among the metal oxides alone it was hardly better than predicting no change. Barriers for electrons failed the same check (1.6 eV off, no better than no change), and oxynitrides, the interface's own dipole and the other properties are unchecked.", "properties": {"barrier for holes": {"bar": "missed, with an error in a change of 0.63 eV, where 0.5 was allowed and predicting no change gives 1.03", "least_change_taken_as_resolved": "0.65 eV"}}, "failed": {"barrier for electrons": "an error in a change of 1.63 eV, against a bar of 0.50 and 1.60 for predicting no change"}}, "known_limit": "Against 12 measured cases on GaN and SiC, ten of this method's conduction edges were within about 0.8 eV, as often high as low. MgO's was about 3 eV too low, and that of an oxide of Al and Ti 1.5 eV too high. So a change in the barrier for electrons between insulators was no better than predicting none.", "caveats": ["By our own rule, a cell is partly crystallised if its cations' strongest Bragg peak is over half a perfect crystal's. Glassy ones have 0.15 to 0.4 of it, and some lie between.", "The hybrid's gaps of these glasses can miss those of real films by about 2 eV either way. Silica's is 9.9 eV against a measured 8.9 (Afanas'ev and Stesmans, 2000), and MgO's barriers on GaN are 2.3 eV for holes and 0.1 for electrons, against a measured 1.2 and 2.8 (Supardan and colleagues, 2019)."], "against_photoemission": "This very pair wasn't compared. In the check's HfO₂ on GaN, the barrier for holes is 0.31 eV above the median of 2 series of measurements (whose values span 1.3 eV). Nitrogen moves the valence edge, and this design may miss by another amount.", "quench_ps": 13.8, "partly_crystallised": true, "strongest_bragg_peak_of_the_cations": 0.533, "barriers_ev": {"electrons": 0.991, "holes": 0.488}, "r2scan_gap_at_one_k_point_ev": 2.381, "largest_force_left_ev_angstrom": 0.033, "structure_from_learned_potential": {"lattice_angstrom": [[9.567, 5.524, 0.0], [-9.567, 5.524, 0.0], [0.0, 0.0, 44.378]], "sites_fractional": [["Ga", 0.0005, 0.4998, 0.6318], ["Ga", 0.1661, 0.8301, 0.6312], ["Ga", 0.9994, 0.9968, 0.6338], ["Ga", 0.1647, 0.3302, 0.6354], ["Ga", 0.3328, 0.6647, 0.6302], ["Ga", 0.3326, 0.1632, 0.6313], ["Ga", 0.4984, 0.4974, 0.6313], ["Ga", 0.6651, 0.8313, 0.6324], ["Ga", 0.5021, 0.9972, 0.6305], ["Ga", 0.6685, 0.3306, 0.6315], ["Ga", 0.8308, 0.6643, 0.6329], ["Ga", 0.8353, 0.1674, 0.6333], ["N", 0.1658, 0.6652, 0.617], ["N", 0.3326, 0.9978, 0.6173], ["N", 0.1652, 0.1648, 0.6192], ["N", 0.3296, 0.4933, 0.6183], ["N", 0.501, 0.83, 0.6168], ["N", 0.4988, 0.3303, 0.6176], ["N", 0.6652, 0.6648, 0.6178], ["N", 0.8338, 0.999, 0.619], ["N", 0.6698, 0.1647, 0.6176], ["N", 0.8336, 0.5004, 0.618], ["N", 0.9983, 0.8311, 0.6183], ["N", 0.0017, 0.332, 0.6183], ["Ga", 0.1663, 0.6665, 0.5733], ["Ga", 0.3332, 0.9999, 0.5734], ["Ga", 0.1661, 0.1667, 0.5745], ["Ga", 0.3321, 0.498, 0.574], ["Ga", 0.5005, 0.8329, 0.5732], ["Ga", 0.5, 0.3331, 0.5736], ["Ga", 0.6668, 0.6668, 0.5738], ["Ga", 0.8335, 0.0001, 0.5744], ["Ga", 0.6677, 0.1666, 0.5737], ["Ga", 0.8336, 0.5005, 0.5739], ["Ga", 0.9995, 0.8332, 0.5741], ["Ga", 0.0006, 0.3329, 0.5742], ["N", 0.0, 0.5, 0.5593], ["N", 0.1667, 0.8333, 0.5593], ["N", 0.0, 0.0, 0.5593], ["N", 0.1667, 0.3333, 0.5593], ["N", 0.3333, 0.6667, 0.5593], ["N", 0.3333, 0.1667, 0.5593], ["N", 0.5, 0.5, 0.5593], ["N", 0.6667, 0.8333, 0.5593], ["N", 0.5, 0.0, 0.5593], ["N", 0.6667, 0.3333, 0.5593], ["N", 0.8333, 0.6667, 0.5593], ["N", 0.8333, 0.1667, 0.5593], ["Ga", 0.0, 0.5, 0.5152], ["Ga", 0.1667, 0.8333, 0.5152], ["Ga", 0.0, 0.0, 0.5152], ["Ga", 0.1667, 0.3333, 0.5152], ["Ga", 0.3333, 0.6667, 0.5152], ["Ga", 0.3333, 0.1667, 0.5152], ["Ga", 0.5, 0.5, 0.5152], ["Ga", 0.6667, 0.8333, 0.5152], ["Ga", 0.5, 0.0, 0.5152], ["Ga", 0.6667, 0.3333, 0.5152], ["Ga", 0.8333, 0.6667, 0.5152], ["Ga", 0.8333, 0.1667, 0.5152], ["N", 0.1667, 0.6667, 0.5008], ["N", 0.3333, 1.0, 0.5008], ["N", 0.1667, 0.1667, 0.5008], ["N", 0.3333, 0.5, 0.5008], ["N", 0.5, 0.8333, 0.5008], ["N", 0.5, 0.3333, 0.5008], ["N", 0.6667, 0.6667, 0.5008], ["N", 0.8333, 1.0, 0.5008], ["N", 0.6667, 0.1667, 0.5008], ["N", 0.8333, 0.5, 0.5008], ["N", 0.0, 0.8333, 0.5008], ["N", 1.0, 0.3333, 0.5008], ["Ga", 0.1667, 0.6667, 0.4567], ["Ga", 0.3333, 1.0, 0.4567], ["Ga", 0.1667, 0.1667, 0.4567], ["Ga", 0.3333, 0.5, 0.4567], ["Ga", 0.5, 0.8333, 0.4567], ["Ga", 0.5, 0.3333, 0.4567], ["Ga", 0.6667, 0.6667, 0.4567], ["Ga", 0.8333, 1.0, 0.4567], ["Ga", 0.6667, 0.1667, 0.4567], ["Ga", 0.8333, 0.5, 0.4567], ["Ga", 0.0, 0.8333, 0.4567], ["Ga", 1.0, 0.3333, 0.4567], ["N", 0.0, 0.5, 0.4422], ["N", 0.1667, 0.8333, 0.4422], ["N", 0.0, 0.0, 0.4422], ["N", 0.1667, 0.3333, 0.4422], ["N", 0.3333, 0.6667, 0.4422], ["N", 0.3333, 0.1667, 0.4422], ["N", 0.5, 0.5, 0.4422], ["N", 0.6667, 0.8333, 0.4422], ["N", 0.5, 0.0, 0.4422], ["N", 0.6667, 0.3333, 0.4422], ["N", 0.8333, 0.6667, 0.4422], ["N", 0.8333, 0.1667, 0.4422], ["Ga", 0.0, 0.5, 0.3981], ["Ga", 0.1667, 0.8333, 0.3981], ["Ga", 0.0, 0.0, 0.3981], ["Ga", 0.1667, 0.3333, 0.3981], ["Ga", 0.3333, 0.6667, 0.3981], ["Ga", 0.3333, 0.1667, 0.3981], ["Ga", 0.5, 0.5, 0.3981], ["Ga", 0.6667, 0.8333, 0.3981], ["Ga", 0.5, 0.0, 0.3981], ["Ga", 0.6667, 0.3333, 0.3981], ["Ga", 0.8333, 0.6667, 0.3981], ["Ga", 0.8333, 0.1667, 0.3981], ["N", 0.1667, 0.6667, 0.3837], ["N", 0.3333, 1.0, 0.3837], ["N", 0.1667, 0.1667, 0.3837], ["N", 0.3333, 0.5, 0.3837], ["N", 0.5, 0.8333, 0.3837], ["N", 0.5, 0.3333, 0.3837], ["N", 0.6667, 0.6667, 0.3837], ["N", 0.8333, 1.0, 0.3837], ["N", 0.6667, 0.1667, 0.3837], ["N", 0.8333, 0.5, 0.3837], ["N", 0.0, 0.8333, 0.3837], ["N", 1.0, 0.3333, 0.3837], ["H", 0.3333, 1.0, 0.3607], ["H", 0.1667, 0.1667, 0.3607], ["H", 0.3333, 0.5, 0.3607], ["H", 0.5, 0.8333, 0.3607], ["H", 0.6667, 0.6667, 0.3607], ["H", 0.6667, 0.1667, 0.3607], ["H", 0.8333, 0.5, 0.3607], ["H", 0.0, 0.8333, 0.3607], ["H", 1.0, 0.3333, 0.3607], ["Ga", 0.9963, 0.5, 0.0025], ["Ga", 0.1611, 0.8333, 0.0029], ["Ga", 0.9913, 0.997, 0.9997], ["Ga", 0.1624, 0.3306, 0.9987], ["Ga", 0.33, 0.6627, 0.0014], ["Ga", 0.3307, 0.1662, 0.0002], ["Ga", 0.4974, 0.4992, 0.9973], ["Ga", 0.6633, 0.8332, 0.9979], ["Ga", 0.4956, 0.9972, 0.0009], ["Ga", 0.6638, 0.3333, 0.0011], ["Ga", 0.8261, 0.6645, 0.9989], ["Ga", 0.8302, 0.1659, 0.0013], ["N", 0.165, 0.6671, 0.0149], ["N", 0.3306, 0.0008, 0.0148], ["N", 0.1624, 0.1628, 0.0137], ["N", 0.3303, 0.4956, 0.0143], ["N", 0.4968, 0.8317, 0.0144], ["N", 0.4961, 0.3325, 0.0137], ["N", 0.6605, 0.6659, 0.0139], ["N", 0.8277, 0.9986, 0.0146], ["N", 0.662, 0.1648, 0.0144], ["N", 0.8281, 0.4996, 0.0154], ["N", 0.9928, 0.8323, 0.0147], ["N", 0.998, 0.3323, 0.0146], ["Ga", 0.167, 0.6667, 0.0591], ["Ga", 0.3335, 0.0008, 0.0589], ["Ga", 0.166, 0.1661, 0.0581], ["Ga", 0.3335, 0.4989, 0.0581], ["Ga", 0.5003, 0.833, 0.0584], ["Ga", 0.4994, 0.334, 0.0582], ["Ga", 0.6654, 0.6665, 0.0577], ["Ga", 0.8323, 0.999, 0.0584], ["Ga", 0.6663, 0.1665, 0.0587], ["Ga", 0.8323, 0.5005, 0.0589], ["Ga", 0.998, 0.833, 0.0586], ["Ga", 0.0005, 0.3331, 0.0586], ["N", 0.0, 0.5, 0.0729], ["N", 0.1667, 0.8333, 0.0729], ["N", 0.0, 0.0, 0.0729], ["N", 0.1667, 0.3333, 0.0729], ["N", 0.3333, 0.6667, 0.0729], ["N", 0.3333, 0.1667, 0.0729], ["N", 0.5, 0.5, 0.0729], ["N", 0.6667, 0.8333, 0.0729], ["N", 0.5, 0.0, 0.0729], ["N", 0.6667, 0.3333, 0.0729], ["N", 0.8333, 0.6667, 0.0729], ["N", 0.8333, 0.1667, 0.0729], ["Ga", 0.0, 0.5, 0.117], ["Ga", 0.1667, 0.8333, 0.117], ["Ga", 0.0, 0.0, 0.117], ["Ga", 0.1667, 0.3333, 0.117], ["Ga", 0.3333, 0.6667, 0.117], ["Ga", 0.3333, 0.1667, 0.117], ["Ga", 0.5, 0.5, 0.117], ["Ga", 0.6667, 0.8333, 0.117], ["Ga", 0.5, 0.0, 0.117], ["Ga", 0.6667, 0.3333, 0.117], ["Ga", 0.8333, 0.6667, 0.117], ["Ga", 0.8333, 0.1667, 0.117], ["N", 0.1667, 0.6667, 0.1315], ["N", 0.3333, 1.0, 0.1315], ["N", 0.1667, 0.1667, 0.1315], ["N", 0.3333, 0.5, 0.1315], ["N", 0.5, 0.8333, 0.1315], ["N", 0.5, 0.3333, 0.1315], ["N", 0.6667, 0.6667, 0.1315], ["N", 0.8333, 1.0, 0.1315], ["N", 0.6667, 0.1667, 0.1315], ["N", 0.8333, 0.5, 0.1315], ["N", 0.0, 0.8333, 0.1315], ["N", 1.0, 0.3333, 0.1315], ["Ga", 0.1667, 0.6667, 0.1756], ["Ga", 0.3333, 1.0, 0.1756], ["Ga", 0.1667, 0.1667, 0.1756], ["Ga", 0.3333, 0.5, 0.1756], ["Ga", 0.5, 0.8333, 0.1756], ["Ga", 0.5, 0.3333, 0.1756], ["Ga", 0.6667, 0.6667, 0.1756], ["Ga", 0.8333, 1.0, 0.1756], ["Ga", 0.6667, 0.1667, 0.1756], ["Ga", 0.8333, 0.5, 0.1756], ["Ga", 0.0, 0.8333, 0.1756], ["Ga", 1.0, 0.3333, 0.1756], ["N", 0.0, 0.5, 0.19], ["N", 0.1667, 0.8333, 0.19], ["N", 0.0, 0.0, 0.19], ["N", 0.1667, 0.3333, 0.19], ["N", 0.3333, 0.6667, 0.19], ["N", 0.3333, 0.1667, 0.19], ["N", 0.5, 0.5, 0.19], ["N", 0.6667, 0.8333, 0.19], ["N", 0.5, 0.0, 0.19], ["N", 0.6667, 0.3333, 0.19], ["N", 0.8333, 0.6667, 0.19], ["N", 0.8333, 0.1667, 0.19], ["Ga", 0.0, 0.5, 0.2341], ["Ga", 0.1667, 0.8333, 0.2341], ["Ga", 0.0, 0.0, 0.2341], ["Ga", 0.1667, 0.3333, 0.2341], ["Ga", 0.3333, 0.6667, 0.2341], ["Ga", 0.3333, 0.1667, 0.2341], ["Ga", 0.5, 0.5, 0.2341], ["Ga", 0.6667, 0.8333, 0.2341], ["Ga", 0.5, 0.0, 0.2341], ["Ga", 0.6667, 0.3333, 0.2341], ["Ga", 0.8333, 0.6667, 0.2341], ["Ga", 0.8333, 0.1667, 0.2341], ["N", 0.1667, 0.6667, 0.2485], ["N", 0.3333, 1.0, 0.2485], ["N", 0.1667, 0.1667, 0.2485], ["N", 0.3333, 0.5, 0.2485], ["N", 0.5, 0.8333, 0.2485], ["N", 0.5, 0.3333, 0.2485], ["N", 0.6667, 0.6667, 0.2485], ["N", 0.8333, 1.0, 0.2485], ["N", 0.6667, 0.1667, 0.2485], ["N", 0.8333, 0.5, 0.2485], ["N", 0.0, 0.8333, 0.2485], ["N", 1.0, 0.3333, 0.2485], ["H", 0.3333, 1.0, 0.2715], ["H", 0.1667, 0.1667, 0.2715], ["H", 0.3333, 0.5, 0.2715], ["H", 0.5, 0.8333, 0.2715], ["H", 0.6667, 0.6667, 0.2715], ["H", 0.6667, 0.1667, 0.2715], ["H", 0.8333, 0.5, 0.2715], ["H", 0.0, 0.8333, 0.2715], ["H", 1.0, 0.3333, 0.2715], ["O", 0.6768, 0.8295, 0.6746], ["Hf", 0.5554, 0.8636, 0.7614], ["O", 0.3225, 0.3807, 0.7912], ["O", 0.3306, 0.656, 0.6707], ["O", 0.8391, 0.2147, 0.9017], ["N", 0.6219, 0.5083, 0.8949], ["O", 0.8863, 0.755, 0.784], ["Hf", 0.8146, 0.0289, 0.9279], ["N", 0.9786, 0.6582, 0.7349], ["Hf", 0.6573, 0.661, 0.7005], ["N", 0.7311, 0.8816, 0.7845], ["N", 0.8217, 0.6664, 0.9566], ["Hf", 0.6716, 0.6724, 0.9328], ["O", 0.232, 0.3703, 0.8484], ["N", 0.171, 0.3237, 0.9563], ["N", 0.4939, 0.9996, 0.7831], ["O", 0.1161, 0.979, 0.785], ["Hf", 0.839, 0.3473, 0.9356], ["O", 0.9138, 0.5168, 0.7874], ["Hf", 0.5588, 0.1831, 0.8073], ["Sc", 0.2967, 0.0475, 0.8658], ["O", 0.1151, 0.476, 0.7992], ["O", 0.9919, 0.1106, 0.7295], ["Hf", 0.5274, 0.3423, 0.9273], ["O", 0.7685, 0.843, 0.9013], ["Hf", 0.9337, 0.9566, 0.7638], ["Sc", 0.9913, 0.6831, 0.9379], ["O", 0.148, 0.3077, 0.6786], ["Sc", 0.4819, 0.8204, 0.9351], ["O", 0.1523, 0.8436, 0.9609], ["N", 0.6295, 0.4892, 0.7274], ["Hf", 0.817, 0.5345, 0.8754], ["O", 0.1588, 0.5119, 0.7306], ["O", 0.3316, 0.1588, 0.6748], ["O", 0.1762, 0.4834, 0.8991], ["O", 0.6952, 0.3307, 0.9028], ["O", 0.4108, 0.7125, 0.7912], ["O", 0.5206, 0.7006, 0.729], ["O", 0.5163, 0.4975, 0.6736], ["O", 0.6008, 0.9333, 0.8407], ["Sc", 0.383, 0.8523, 0.8217], ["Hf", 0.9124, 0.3764, 0.8179], ["Hf", 0.005, 0.8015, 0.7029], ["O", 0.6639, 0.3269, 0.9584], ["O", 0.761, 0.197, 0.7953], ["O", 0.314, 0.67, 0.8488], ["Sc", 0.0478, 0.2893, 0.878], ["N", 0.1939, 0.7902, 0.7905], ["Hf", 0.2922, 0.9716, 0.7638], ["O", 0.6199, 0.5483, 0.7854], ["O", 0.174, 0.9982, 0.9055], ["O", 0.3916, 0.2519, 0.8463], ["O", 0.0023, 0.4908, 0.6729], ["O", 0.8289, 0.6814, 0.6752], ["Hf", 0.4655, 0.3626, 0.7644], ["Hf", 0.7913, 0.5565, 0.7593], ["O", 0.835, 0.8246, 0.7247], ["O", 0.2027, 0.8283, 0.8513], ["Hf", 0.1677, 0.6485, 0.878], ["Hf", 0.6065, 0.7981, 0.8694], ["O", 0.7147, 0.3135, 0.8439], ["Hf", 0.7126, 0.7123, 0.8126], ["O", 0.1649, 0.8353, 0.6735], ["O", 0.8564, 0.1731, 0.6759], ["O", 0.8539, 0.671, 0.8386], ["N", 0.173, 0.9809, 0.725], ["O", 0.4648, 0.9735, 0.9589], ["N", 0.5012, 0.4921, 0.9536], ["Hf", 0.1511, 0.1537, 0.9341], ["O", 0.9505, 0.524, 0.907], ["Sc", 0.6824, 0.1895, 0.7449], ["O", 0.4559, 0.1257, 0.9028], ["Sc", 0.8162, 0.0, 0.699], ["O", 0.8256, 0.1763, 0.9589], ["N", 0.5329, 0.6172, 0.8414], ["O", 0.3354, 0.3282, 0.9067], ["Sc", 0.8029, 0.0459, 0.8168], ["N", 0.3735, 0.1687, 0.7879], ["O", 0.3402, 0.2983, 0.7272], ["Hf", 0.0557, 0.8165, 0.8173], ["O", 0.806, 0.8851, 0.8461], ["O", 0.9783, 0.019, 0.9574], ["O", 0.0037, 0.994, 0.6765], ["O", 0.6177, 0.9709, 0.902], ["O", 0.9239, 0.2273, 0.8427], ["Hf", 0.9964, 0.3563, 0.6997], ["N", 0.6642, 0.8448, 0.9549], ["Hf", 0.0973, 0.6127, 0.7627], ["Hf", 0.9676, 0.9216, 0.8788], ["O", 0.9997, 0.1157, 0.7957], ["O", 0.4706, 0.0589, 0.846], ["O", 0.3365, 0.6507, 0.9593], ["O", 0.942, 0.7349, 0.8948], ["O", 0.3313, 0.1568, 0.9556], ["Hf", 0.3485, 0.9768, 0.6972], ["N", 0.3395, 0.8353, 0.7314], ["O", 0.4808, 0.6712, 0.9056], ["O", 0.991, 0.5262, 0.8518], ["O", 0.4903, 0.1526, 0.7238], ["N", 0.0036, 0.1062, 0.9002], ["Hf", 0.3136, 0.4902, 0.9332], ["O", 0.8603, 0.334, 0.7312], ["O", 0.9806, 0.5061, 0.9613], ["N", 0.1113, 0.0052, 0.8433], ["O", 0.6426, 0.3331, 0.7729], ["O", 0.687, 0.0141, 0.732], ["Hf", 0.3076, 0.5321, 0.8145], ["Hf", 0.1657, 0.1519, 0.7043], ["Hf", 0.3359, 0.6664, 0.7126], ["O", 0.2822, 0.7994, 0.9103], ["Hf", 0.3113, 0.9711, 0.934], ["O", 0.6577, 0.3231, 0.6722], ["Hf", 0.2033, 0.1713, 0.8109], ["Hf", 0.6331, 0.1492, 0.8794], ["O", 0.4875, 0.9811, 0.671], ["Hf", 0.5186, 0.3289, 0.6966], ["Hf", 0.4358, 0.4289, 0.8661]]}, "structure_after_r2scan": {"lattice_angstrom": [[9.567, 5.524, 0.0], [-9.567, 5.524, 0.0], [0.0, 0.0, 44.378]], "sites_fractional": [["Ga", 0.0028, 0.5018, 0.6317], ["Ga", 0.1687, 0.8326, 0.6311], ["Ga", 0.0022, 0.9992, 0.6337], ["Ga", 0.1673, 0.3326, 0.6351], ["Ga", 0.3355, 0.6672, 0.6303], ["Ga", 0.3352, 0.1658, 0.6313], ["Ga", 0.5019, 0.5001, 0.6316], ["Ga", 0.668, 0.8336, 0.6325], ["Ga", 0.5047, 0.9997, 0.6304], ["Ga", 0.6709, 0.3327, 0.6314], ["Ga", 0.8339, 0.6669, 0.633], ["Ga", 0.8382, 0.1698, 0.6333], ["N", 0.1685, 0.6676, 0.617], ["N", 0.3352, 0.0002, 0.6172], ["N", 0.1677, 0.167, 0.6189], ["N", 0.3329, 0.4961, 0.6184], ["N", 0.5038, 0.8326, 0.6168], ["N", 0.5014, 0.3328, 0.6176], ["N", 0.6682, 0.6671, 0.6179], ["N", 0.8365, 0.0013, 0.6189], ["N", 0.6725, 0.1672, 0.6174], ["N", 0.8359, 0.5026, 0.6179], ["N", 0.001, 0.8334, 0.6182], ["N", 0.0042, 0.3343, 0.6182], ["Ga", 0.1666, 0.6667, 0.5734], ["Ga", 0.3334, 0.0001, 0.5735], ["Ga", 0.1664, 0.1671, 0.5745], ["Ga", 0.3326, 0.4984, 0.5742], ["Ga", 0.501, 0.8333, 0.5733], ["Ga", 0.5001, 0.3333, 0.5737], ["Ga", 0.6671, 0.667, 0.5739], ["Ga", 0.8339, 0.0005, 0.5745], ["Ga", 0.6681, 0.167, 0.5737], ["Ga", 0.8338, 0.5009, 0.574], ["Ga", 0.9998, 0.8335, 0.5741], ["Ga", 0.0008, 0.3332, 0.5743], ["N", 0.0, 0.5, 0.5593], ["N", 0.1667, 0.8333, 0.5593], ["N", 0.0, 0.0, 0.5593], ["N", 0.1667, 0.3333, 0.5593], ["N", 0.3333, 0.6667, 0.5593], ["N", 0.3333, 0.1667, 0.5593], ["N", 0.5, 0.5, 0.5593], ["N", 0.6667, 0.8333, 0.5593], ["N", 0.5, 0.0, 0.5593], ["N", 0.6667, 0.3333, 0.5593], ["N", 0.8333, 0.6667, 0.5593], ["N", 0.8333, 0.1667, 0.5593], ["Ga", 0.0, 0.5, 0.5152], ["Ga", 0.1667, 0.8333, 0.5152], ["Ga", 0.0, 0.0, 0.5152], ["Ga", 0.1667, 0.3333, 0.5152], ["Ga", 0.3333, 0.6667, 0.5152], ["Ga", 0.3333, 0.1667, 0.5152], ["Ga", 0.5, 0.5, 0.5152], ["Ga", 0.6667, 0.8333, 0.5152], ["Ga", 0.5, 0.0, 0.5152], ["Ga", 0.6667, 0.3333, 0.5152], ["Ga", 0.8333, 0.6667, 0.5152], ["Ga", 0.8333, 0.1667, 0.5152], ["N", 0.1667, 0.6667, 0.5008], ["N", 0.3333, 1.0, 0.5008], ["N", 0.1667, 0.1667, 0.5008], ["N", 0.3333, 0.5, 0.5008], ["N", 0.5, 0.8333, 0.5008], ["N", 0.5, 0.3333, 0.5008], ["N", 0.6667, 0.6667, 0.5008], ["N", 0.8333, 1.0, 0.5008], ["N", 0.6667, 0.1667, 0.5008], ["N", 0.8333, 0.5, 0.5008], ["N", 0.0, 0.8333, 0.5008], ["N", 1.0, 0.3333, 0.5008], ["Ga", 0.1667, 0.6667, 0.4567], ["Ga", 0.3333, 1.0, 0.4567], ["Ga", 0.1667, 0.1667, 0.4567], ["Ga", 0.3333, 0.5, 0.4567], ["Ga", 0.5, 0.8333, 0.4567], ["Ga", 0.5, 0.3333, 0.4567], ["Ga", 0.6667, 0.6667, 0.4567], ["Ga", 0.8333, 1.0, 0.4567], ["Ga", 0.6667, 0.1667, 0.4567], ["Ga", 0.8333, 0.5, 0.4567], ["Ga", 0.0, 0.8333, 0.4567], ["Ga", 1.0, 0.3333, 0.4567], ["N", 0.0, 0.5, 0.4422], ["N", 0.1667, 0.8333, 0.4422], ["N", 0.0, 0.0, 0.4422], ["N", 0.1667, 0.3333, 0.4422], ["N", 0.3333, 0.6667, 0.4422], ["N", 0.3333, 0.1667, 0.4422], ["N", 0.5, 0.5, 0.4422], ["N", 0.6667, 0.8333, 0.4422], ["N", 0.5, 0.0, 0.4422], ["N", 0.6667, 0.3333, 0.4422], ["N", 0.8333, 0.6667, 0.4422], ["N", 0.8333, 0.1667, 0.4422], ["Ga", 0.0, 0.5, 0.3981], ["Ga", 0.1667, 0.8333, 0.3981], ["Ga", 0.0, 0.0, 0.3981], ["Ga", 0.1667, 0.3333, 0.3981], ["Ga", 0.3333, 0.6667, 0.3981], ["Ga", 0.3333, 0.1667, 0.3981], ["Ga", 0.5, 0.5, 0.3981], ["Ga", 0.6667, 0.8333, 0.3981], ["Ga", 0.5, 0.0, 0.3981], ["Ga", 0.6667, 0.3333, 0.3981], ["Ga", 0.8333, 0.6667, 0.3981], ["Ga", 0.8333, 0.1667, 0.3981], ["N", 0.1667, 0.6667, 0.3837], ["N", 0.3333, 1.0, 0.3837], ["N", 0.1667, 0.1667, 0.3837], ["N", 0.3333, 0.5, 0.3837], ["N", 0.5, 0.8333, 0.3837], ["N", 0.5, 0.3333, 0.3837], ["N", 0.6667, 0.6667, 0.3837], ["N", 0.8333, 1.0, 0.3837], ["N", 0.6667, 0.1667, 0.3837], ["N", 0.8333, 0.5, 0.3837], ["N", 0.0, 0.8333, 0.3837], ["N", 1.0, 0.3333, 0.3837], ["H", 0.3333, 1.0, 0.3607], ["H", 0.1667, 0.1667, 0.3607], ["H", 0.3333, 0.5, 0.3607], ["H", 0.5, 0.8333, 0.3607], ["H", 0.6667, 0.6667, 0.3607], ["H", 0.6667, 0.1667, 0.3607], ["H", 0.8333, 0.5, 0.3607], ["H", 0.0, 0.8333, 0.3607], ["H", 1.0, 0.3333, 0.3607], ["Ga", 0.9977, 0.501, 0.0021], ["Ga", 0.1628, 0.835, 0.0025], ["Ga", 0.9935, 0.999, 0.9997], ["Ga", 0.1648, 0.333, 0.9982], ["Ga", 0.332, 0.6641, 0.0014], ["Ga", 0.333, 0.1676, 0.0], ["Ga", 0.5003, 0.5007, 0.9968], ["Ga", 0.6663, 0.8347, 0.998], ["Ga", 0.4968, 0.998, 0.0011], ["Ga", 0.6656, 0.3344, 0.0007], ["Ga", 0.8289, 0.6655, 0.9988], ["Ga", 0.8319, 0.1677, 0.0012], ["N", 0.1665, 0.6684, 0.0147], ["N", 0.3321, 0.0019, 0.0149], ["N", 0.1648, 0.1648, 0.0135], ["N", 0.3329, 0.4973, 0.0141], ["N", 0.4988, 0.8328, 0.0145], ["N", 0.4983, 0.3338, 0.0136], ["N", 0.6631, 0.6669, 0.0139], ["N", 0.8304, 0.001, 0.0146], ["N", 0.6635, 0.166, 0.0143], ["N", 0.8298, 0.5001, 0.0153], ["N", 0.995, 0.8341, 0.0147], ["N", 0.9999, 0.3339, 0.0145], ["Ga", 0.1671, 0.6668, 0.0589], ["Ga", 0.3335, 0.0008, 0.0588], ["Ga", 0.1663, 0.1664, 0.0579], ["Ga", 0.3339, 0.499, 0.0579], ["Ga", 0.5007, 0.8331, 0.0584], ["Ga", 0.4998, 0.3342, 0.058], ["Ga", 0.6658, 0.6665, 0.0576], ["Ga", 0.8326, 0.9994, 0.0584], ["Ga", 0.6663, 0.1668, 0.0586], ["Ga", 0.8325, 0.5006, 0.0588], ["Ga", 0.9982, 0.8333, 0.0585], ["Ga", 0.0007, 0.3333, 0.0585], ["N", 0.0, 0.5, 0.0729], ["N", 0.1667, 0.8333, 0.0729], ["N", 0.0, 0.0, 0.0729], ["N", 0.1667, 0.3333, 0.0729], ["N", 0.3333, 0.6667, 0.0729], ["N", 0.3333, 0.1667, 0.0729], ["N", 0.5, 0.5, 0.0729], ["N", 0.6667, 0.8333, 0.0729], ["N", 0.5, 0.0, 0.0729], ["N", 0.6667, 0.3333, 0.0729], ["N", 0.8333, 0.6667, 0.0729], ["N", 0.8333, 0.1667, 0.0729], ["Ga", 0.0, 0.5, 0.117], ["Ga", 0.1667, 0.8333, 0.117], ["Ga", 0.0, 0.0, 0.117], ["Ga", 0.1667, 0.3333, 0.117], ["Ga", 0.3333, 0.6667, 0.117], ["Ga", 0.3333, 0.1667, 0.117], ["Ga", 0.5, 0.5, 0.117], ["Ga", 0.6667, 0.8333, 0.117], ["Ga", 0.5, 0.0, 0.117], ["Ga", 0.6667, 0.3333, 0.117], ["Ga", 0.8333, 0.6667, 0.117], ["Ga", 0.8333, 0.1667, 0.117], ["N", 0.1667, 0.6667, 0.1315], ["N", 0.3333, 1.0, 0.1315], ["N", 0.1667, 0.1667, 0.1315], ["N", 0.3333, 0.5, 0.1315], ["N", 0.5, 0.8333, 0.1315], ["N", 0.5, 0.3333, 0.1315], ["N", 0.6667, 0.6667, 0.1315], ["N", 0.8333, 1.0, 0.1315], ["N", 0.6667, 0.1667, 0.1315], ["N", 0.8333, 0.5, 0.1315], ["N", 0.0, 0.8333, 0.1315], ["N", 1.0, 0.3333, 0.1315], ["Ga", 0.1667, 0.6667, 0.1756], ["Ga", 0.3333, 1.0, 0.1756], ["Ga", 0.1667, 0.1667, 0.1756], ["Ga", 0.3333, 0.5, 0.1756], ["Ga", 0.5, 0.8333, 0.1756], ["Ga", 0.5, 0.3333, 0.1756], ["Ga", 0.6667, 0.6667, 0.1756], ["Ga", 0.8333, 1.0, 0.1756], ["Ga", 0.6667, 0.1667, 0.1756], ["Ga", 0.8333, 0.5, 0.1756], ["Ga", 0.0, 0.8333, 0.1756], ["Ga", 1.0, 0.3333, 0.1756], ["N", 0.0, 0.5, 0.19], ["N", 0.1667, 0.8333, 0.19], ["N", 0.0, 0.0, 0.19], ["N", 0.1667, 0.3333, 0.19], ["N", 0.3333, 0.6667, 0.19], ["N", 0.3333, 0.1667, 0.19], ["N", 0.5, 0.5, 0.19], ["N", 0.6667, 0.8333, 0.19], ["N", 0.5, 0.0, 0.19], ["N", 0.6667, 0.3333, 0.19], ["N", 0.8333, 0.6667, 0.19], ["N", 0.8333, 0.1667, 0.19], ["Ga", 0.0, 0.5, 0.2341], ["Ga", 0.1667, 0.8333, 0.2341], ["Ga", 0.0, 0.0, 0.2341], ["Ga", 0.1667, 0.3333, 0.2341], ["Ga", 0.3333, 0.6667, 0.2341], ["Ga", 0.3333, 0.1667, 0.2341], ["Ga", 0.5, 0.5, 0.2341], ["Ga", 0.6667, 0.8333, 0.2341], ["Ga", 0.5, 0.0, 0.2341], ["Ga", 0.6667, 0.3333, 0.2341], ["Ga", 0.8333, 0.6667, 0.2341], ["Ga", 0.8333, 0.1667, 0.2341], ["N", 0.1667, 0.6667, 0.2485], ["N", 0.3333, 1.0, 0.2485], ["N", 0.1667, 0.1667, 0.2485], ["N", 0.3333, 0.5, 0.2485], ["N", 0.5, 0.8333, 0.2485], ["N", 0.5, 0.3333, 0.2485], ["N", 0.6667, 0.6667, 0.2485], ["N", 0.8333, 1.0, 0.2485], ["N", 0.6667, 0.1667, 0.2485], ["N", 0.8333, 0.5, 0.2485], ["N", 0.0, 0.8333, 0.2485], ["N", 1.0, 0.3333, 0.2485], ["H", 0.3333, 1.0, 0.2715], ["H", 0.1667, 0.1667, 0.2715], ["H", 0.3333, 0.5, 0.2715], ["H", 0.5, 0.8333, 0.2715], ["H", 0.6667, 0.6667, 0.2715], ["H", 0.6667, 0.1667, 0.2715], ["H", 0.8333, 0.5, 0.2715], ["H", 0.0, 0.8333, 0.2715], ["H", 1.0, 0.3333, 0.2715], ["O", 0.683, 0.8342, 0.6744], ["Hf", 0.5652, 0.8702, 0.7616], ["O", 0.3319, 0.3915, 0.7909], ["O", 0.3383, 0.6641, 0.6706], ["O", 0.8459, 0.2174, 0.9012], ["N", 0.6274, 0.5124, 0.895], ["O", 0.8957, 0.7667, 0.7838], ["Hf", 0.8223, 0.0348, 0.9285], ["N", 0.9858, 0.665, 0.7346], ["Hf", 0.6639, 0.6661, 0.7008], ["N", 0.7396, 0.8914, 0.7853], ["N", 0.8283, 0.6686, 0.9566], ["Hf", 0.6797, 0.6752, 0.9325], ["O", 0.2411, 0.3814, 0.848], ["N", 0.1759, 0.3292, 0.9559], ["N", 0.5038, 0.0081, 0.7824], ["O", 0.1259, 0.9916, 0.7846], ["Hf", 0.8408, 0.3489, 0.9348], ["O", 0.9252, 0.5263, 0.7864], ["Hf", 0.5697, 0.1901, 0.8073], ["Sc", 0.3042, 0.0574, 0.8657], ["O", 0.1268, 0.4884, 0.7986], ["O", 0.9984, 0.1173, 0.7291], ["Hf", 0.5327, 0.3423, 0.9264], ["O", 0.7768, 0.8503, 0.9013], ["Hf", 0.9416, 0.9658, 0.7638], ["Sc", 0.9971, 0.6847, 0.9374], ["O", 0.1538, 0.3137, 0.678], ["Sc", 0.4893, 0.8246, 0.936], ["O", 0.1553, 0.847, 0.9607], ["N", 0.6371, 0.4938, 0.7272], ["Hf", 0.8221, 0.5355, 0.8749], ["O", 0.1651, 0.5184, 0.73], ["O", 0.3361, 0.1649, 0.6744], ["O", 0.1886, 0.4938, 0.8984], ["O", 0.6985, 0.331, 0.9021], ["O", 0.4157, 0.7213, 0.7907], ["O", 0.5286, 0.7065, 0.7291], ["O", 0.5227, 0.5022, 0.6737], ["O", 0.6474, 0.988, 0.8478], ["Sc", 0.3736, 0.8561, 0.8196], ["Hf", 0.9243, 0.3869, 0.8171], ["Hf", 0.0103, 0.8073, 0.7029], ["O", 0.6661, 0.3286, 0.9582], ["O", 0.7733, 0.2065, 0.7947], ["O", 0.325, 0.685, 0.8482], ["Sc", 0.0557, 0.2982, 0.8783], ["N", 0.2022, 0.8038, 0.7902], ["Hf", 0.3003, 0.988, 0.7631], ["O", 0.6285, 0.5563, 0.7853], ["O", 0.1777, 0.0021, 0.9054], ["O", 0.3988, 0.2626, 0.8472], ["O", 0.0067, 0.4947, 0.6725], ["O", 0.8348, 0.6866, 0.6749], ["Hf", 0.4743, 0.3709, 0.7647], ["Hf", 0.7994, 0.5637, 0.7594], ["O", 0.8415, 0.8306, 0.7244], ["O", 0.2038, 0.8339, 0.851], ["Hf", 0.1761, 0.6565, 0.8774], ["Hf", 0.621, 0.8153, 0.8702], ["O", 0.7231, 0.3169, 0.8435], ["Hf", 0.7205, 0.7189, 0.813], ["O", 0.1698, 0.8406, 0.6731], ["O", 0.8632, 0.1779, 0.6754], ["O", 0.8595, 0.672, 0.838], ["N", 0.1787, 0.9874, 0.7243], ["O", 0.4659, 0.9742, 0.9594], ["N", 0.5079, 0.4966, 0.9532], ["Hf", 0.1575, 0.1588, 0.9343], ["O", 0.9542, 0.5247, 0.9065], ["Sc", 0.6889, 0.1935, 0.7454], ["O", 0.4597, 0.1248, 0.9023], ["Sc", 0.8226, 0.0056, 0.6989], ["O", 0.8283, 0.1798, 0.959], ["N", 0.5415, 0.6316, 0.8416], ["O", 0.34, 0.333, 0.9069], ["Sc", 0.8198, 0.061, 0.8175], ["N", 0.3833, 0.1789, 0.7886], ["O", 0.3463, 0.3042, 0.7274], ["Hf", 0.0609, 0.8256, 0.817], ["O", 0.8146, 0.8889, 0.8458], ["O", 0.9843, 0.025, 0.9577], ["O", 0.0092, 0.0005, 0.6761], ["O", 0.6214, 0.9744, 0.9047], ["O", 0.9452, 0.2433, 0.8415], ["Hf", 0.0035, 0.3626, 0.6997], ["N", 0.6711, 0.8475, 0.9552], ["Hf", 0.1103, 0.6252, 0.7619], ["Hf", 0.9778, 0.9291, 0.8792], ["O", 0.01, 0.1269, 0.7949], ["O", 0.4694, 0.0591, 0.8446], ["O", 0.3418, 0.6531, 0.9596], ["O", 0.9444, 0.7369, 0.8948], ["O", 0.3358, 0.1592, 0.9558], ["Hf", 0.3531, 0.9789, 0.6971], ["N", 0.3397, 0.8358, 0.7312], ["O", 0.4898, 0.6783, 0.9055], ["O", 0.0001, 0.533, 0.8514], ["O", 0.4918, 0.1542, 0.7243], ["N", 0.0108, 0.1122, 0.9003], ["Hf", 0.3206, 0.4954, 0.9331], ["O", 0.8648, 0.3364, 0.7305], ["O", 0.9825, 0.5068, 0.961], ["N", 0.1182, 0.0151, 0.8432], ["O", 0.6511, 0.3402, 0.7727], ["O", 0.6938, 0.0187, 0.7318], ["Hf", 0.3173, 0.5418, 0.8146], ["Hf", 0.1726, 0.159, 0.7042], ["Hf", 0.3439, 0.6713, 0.7125], ["O", 0.2843, 0.803, 0.9103], ["Hf", 0.3158, 0.974, 0.9337], ["O", 0.6604, 0.3262, 0.6719], ["Hf", 0.2115, 0.1827, 0.811], ["Hf", 0.6373, 0.1428, 0.878], ["O", 0.4942, 0.9899, 0.6708], ["Hf", 0.5235, 0.3324, 0.6968], ["Hf", 0.4438, 0.4411, 0.8666]]}, "definitions": "The barrier for holes is the channel's valence edge less the insulator's, and that for electrons is the insulator's conduction edge less the channel's. By our own rule, the glass's valence edge passes over one filled level for every 20 anions, which in oxides usually puts it 0.2 to 0.7 eV under the highest, and with nitrogen can put it further. Its conduction edge passes over up to as many empty levels that are spread over fewer than ten atoms.", "run_times": ["r²SCAN and HSE06 on the channel's crystal (4 atoms): 11 s on 16 vCPUs (Intel Xeon).", "melt, quench and vibrations of the glass with PET-MAD, 6 runs (109 atoms): 2,616 to 2,756 s each on 4 vCPUs (AMD EPYC).", "r²SCAN relaxation of the glass in the DFT code, 6 runs (109 atoms): 191 to 831 s each on 16 vCPUs (AMD EPYC, Intel Xeon).", "levels of the glass in the DFT code, once with HSE06 and twice with dielectric-dependent PBE0, 6 runs (109 atoms): 595 to 1,064 s each on 16 vCPUs (AMD EPYC, Intel Xeon).", "melt and quench of the insulator on the channel with PET-MAD, 10 runs (285 atoms): 974 to 1,470 s each on 16 vCPUs (AMD EPYC, Intel Xeon).", "r²SCAN relaxation of the stack in the DFT code, 10 runs (375 atoms): 334 to 789 s each on 16 vCPUs (AMD EPYC, Intel Xeon)."]}